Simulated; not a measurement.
{"formula": "CaPdGa", "space_group": "P-62m", "property": "plasma frequency and Fermi velocity", "method": {"name": "r²SCAN", "program": "The DFT code and BoltzTraP2 26.3.1", "known_error": "In our tests on 28 metals, its plasma frequencies missed the measured ones by 13% in the median and were mostly too high, most of all in the magnets Fe and FeSn, at 1.7 and 2.6 times the measured."}, "notes": ["BoltzTraP2 interpolated the bands from 640 irreducible k-points. The sums over the Fermi surface are at 300 K, without spin–orbit coupling. The plasma frequency is Drude's, unscreened. All electrons are taken to have one mean free path λ, which isn't calculated. Correlations that make electrons heavier are left out."], "caution": "The crystal's structure or ground state is in some doubt; see the notes after the results.", "values": {"plasma_frequency_eV": 4.69, "rms_fermi_velocity_1e5_m_per_s": 5.58, "resistivity_times_mean_free_path_1e-16_ohm_m2": 13.5, "lowest_plasma_frequency_eV": 4.42, "highest_plasma_frequency_eV": 4.82, "resistivity_times_mean_free_path_along_best_axis_1e-16_ohm_m2": 13.1, "resistivity_times_mean_free_path_along_worst_axis_1e-16_ohm_m2": 13.7}, "structure": {"cell": {"a": 7.007, "c": 4.213}, "sites": [["Ca", "3f", 0.4149, 0, 0], ["Pd", "1a", 0, 0, 0], ["Pd", "2d", "1/3", "2/3", 0.5], ["Ga", "3g", 0.7611, 0, 0.5]], "relaxed_in": "r²SCAN", "starting_structure": "a calculated one from the Open Quantum Materials Database"}, "ground_state": {"method": "r²SCAN", "program": "dft", "energy_above_hull_meV_per_atom": 52, "magnetic_order": "none"}, "notes_on_the_results": {"notes": ["The plasma frequency is 4.82 eV in the ab plane and 4.42 along c, with a root mean square of 4.69. On their own k-mesh, these sums have 0.54 states per eV and atom at the Fermi level.", "The resistivity times λ is 13.7 × 10⁻¹⁶ Ω m² in the ab plane and 13.1 along c, with a harmonic mean of 13.5.", "The remaining notes are on the crystal's structure and ground state.", "The crystal lies 52 meV per atom above another structure of this formula, one built by analogy with a form of CaPtGa, in space group Pnma."]}, "run_times": {"this_property": ["r²SCAN single point with band energies (9 atoms, 360 k-points, bands at 48 k-points): 20 s on 4 vCPUs (AMD EPYC).", "r²SCAN single point with band energies, 6 runs (9 atoms, 360 k-points): from 14 s (bands at 126 k-points) to 28 s (bands at 640 k-points) on 16 vCPUs (AMD EPYC), summing to 1.9 min.", "BoltzTraP2, band interpolation and Boltzmann transport, 4 runs (9 atoms, 6 bands): from 7 s (48 irreducible k-points) to 13 s (252 irreducible k-points) on 4 vCPUs (AMD EPYC), summing to 40 s.", "Together these used 34 vCPU-minutes."]}}